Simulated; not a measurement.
{"formula": "RhIrO4", "space_group": "Cmmm", "property": "optical response and colour of a metal", "method": {"name": "r²SCAN", "program": "dft", "known_error": "In our tests on 21 metals, its reflectance near 633 nm missed the measured one by 4 percentage points in the median, but by 19 to 28 in copper, TiN and AuAl₂, and in an earlier test by 38 in VN."}, "notes": ["The spectrum is that of independent particles, without local fields or spin–orbit coupling. The free electrons' damping isn't calculated, but taken as 0.1 eV. The transitions between bands are smeared by 0.1 eV, and their lifetimes, which would smooth peaks and dips, are left out.", "A reflectance is a flat surface's at normal incidence, and the colour is that of its mirror reflection in daylight. They and ε are means over polarisations. The film is free-standing and has that mean ε, and the sunlight is AM1.5G. The sphere is far smaller than the wavelength, and a value for a range is a mean over photon energy. The dip is the lowest clear local minimum from 390 to 750 nm, and its place is only rough.", "These are the figures of the magnetic order that is given, and can change much with that order. The plasma energy and colour can be far off if the moments are false.", "The lowest plasmon is taken as the first energy at which ε₁ rises through zero with an ε₂ under 2, or under 5 if that zero is sharp. The strongest peak of energy loss can lie far higher. Over 8 eV ε₁ often grazes zero, so the plasmon can be many eV wide, and another zero could have counted. Its energy hasn't been tested against measurement.", "The remaining notes are on the crystal's structure and ground state.", "Without a U, r²SCAN can turn an insulating oxide or halide with moments into a metal.", "r²SCAN can give a metal moments that are too large, or that the real one lacks, and can choose the wrong order."], "structure": {"cell": {"a": 6.321, "b": 6.378, "c": 3.128}, "sites": [["Rh", "2a", 0, 0, 0], ["Ir", "2c", 0.5, 0, 0.5], ["O", "4h", 0.1957, 0, 0.5], ["O", "4i", 0, 0.31, 0]], "relaxed_in": "r²SCAN", "starting_structure": "a calculated one from the Open Quantum Materials Database"}, "values": {"unscreened_plasma_energy_of_free_electrons_eV": 2.95, "least_unscreened_plasma_energy_over_polarisations_eV": 2.84, "polarisation_of_plasmon_and_onset": "none, as they are those of the mean ε", "lowest_plasmon_eV": 10.49, "interband_onset_eV": null, "reflectance_percent": {"450 nm": 30, "550 nm": 22, "633 nm": 24, "650 nm": 25}, "permittivity_at_633_nm": {"ε1": 3.1, "ε2": 5.1}, "dip_in_reflectance": {"wavelength_nm": 530, "reflectance_percent": 22}, "interband_ε2": {"0.5 eV": 37, "0.75 eV": 17, "1 eV": 8.3, "1.25 eV": 6.5, "1.5 eV": 6.5, "2 eV": 4.7, "3 eV": 7.8, "5 eV": 4.1}, "colour_CIELAB": {"L*": 55, "a*": 7, "b*": -9, "C*": 11}, "sunlight_absorbed_by_an_opaque_piece_percent": 64, "daylight_through_a_10_nm_film_percent": 65, "width_of_hyperbolic_range_eV": 0.0, "absorption_of_a_small_sphere_in_water_um2_per_um3": {"400 to 700 nm": 11, "700 to 1350 nm": 13}, "mean_interband_ε2_from_800_to_2500_nm": 13}, "ground_state": {"method": "r²SCAN", "program": "dft", "energy_above_hull_meV_per_atom": 0, "magnetic_order": "antiferromagnetic"}, "notes_on_the_results": {"notes": ["The free electrons' plasma energy is 2.95 eV (3.0 along a, 3.0 along b and 2.8 along c). The mean ε₁ first rises through zero at 1.26 eV, but with an ε₂ of 6.9 that is too damped to count as a plasmon. The lowest zero that is sharp, or has little loss, is the plasmon at 10.49 eV.", "Up to 8 eV, the mean ε₂ of the transitions between bands has local peaks of 8.3 at 3.2 eV and 9.3 at 6.0 eV. It is already over 1 at 0.3 eV, the lowest energy that is looked at, so no onset is given. A clear window, in which it stays under 1 just above the plasmon, is looked for only where the plasmon lies under 5 eV.", "At 633 nm, by axis, ε is 2.7 + 6.5i along a, 4.1 + 2.5i along b and 2.5 + 6.2i along c. Depending on the polarisation, it reflects 29% along a, 16% along b and 28% along c, a contrast of 13 points.", "Between 0.5 and 5 eV, a small sphere of it in water absorbs with its most prominent peak at 4.52 eV, where its cross-section for each volume is 46 μm² per μm³ and ε is 0.56 + 4.1i for the polarisation that absorbs most. The sphere's plasmon needs ε₁ near −3.5 and a small ε₂.", "From 6.42 eV to 7.25 eV, ε₁ is negative for one polarisation and positive for another, and that is the widest of several such stretches. But to count as hyperbolic it has to be larger in size than ε₂ in both, and no such range is 0.05 eV wide. Within that stretch it comes nearest at 7.01 eV, where ε is −1.1 + 5.7i along a, 1.3 + 6.9i along b and −0.51 + 8.7i along c.", "The remaining notes are on the crystal's structure and ground state.", "Spin–orbit coupling takes the ground state's largest spin moment from 0.19 to 0.13 μB."]}, "run_times": {"this_property": ["r²SCAN single point with independent-particle optics (12 atoms, 720 k-points, 180-point k-mesh for the optics, 122 bands, k·p interpolation between the k-points, spin-polarised): 45 s on 16 vCPUs (AMD EPYC)."]}}